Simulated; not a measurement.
{"formula": "MnRhIr4", "space_group": "C2/m", "property": "altermagnetism and spin splitting", "method": {"name": "r²SCAN", "program": "dft", "known_error": "Its classing of a given order agreed with a second analysis for all 137 antiferromagnets in our tests, so it is as sure as the calculated order and structure."}, "notes": ["The values leave out spin–orbit coupling.", "The remaining notes are on the crystal's structure and ground state.", "r²SCAN can give a metal moments that are too large, or that the real one lacks, and can choose the wrong order."], "caution": "The crystal's structure or ground state is in some doubt; see the notes after the results.", "values": {"is_altermagnet": false, "largest_spin_moment_within_a_sphere_μB": 3.52}, "structure": {"cell": {"a": 4.692, "b": 8.085, "c": 4.685, "beta": 109.5}, "sites": [["Mn", "2a", 0, 0, 0], ["Rh", "2d", 0, 0.5, 0.5], ["Ir", "4g", 0, 0.3326, 0], ["Ir", "4h", 0, 0.1659, 0.5]], "relaxed_in": "r²SCAN", "starting_structure": "a calculated one from the Alexandria database"}, "ground_state": {"method": "r²SCAN", "program": "dft", "energy_above_hull_meV_per_atom": 24, "magnetic_order": "antiferromagnetic"}, "notes_on_the_results": {"notes": ["In the calculated order, spins are opposed in 5/8 of the Mn–Mn pairs at 4.68 Å and in half at 5.41 Å. The real crystal's pattern can be another.", "It isn't an altermagnet, since a translation takes one spin's atoms to the other's, which makes the two spins' bands the same at every k-point. None of the orders that were searched is one.", "The remaining notes are on the crystal's structure and ground state.", "A non-collinear magnetic order, of which none was calculated, is likely to be lower.", "In its magnetic order, a distortion shifts atoms by up to 0.02 Å, which is averaged out in the structure that is given."]}}